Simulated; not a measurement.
{"material": "amorphous SiO₂/largely crystalline HfO₂ with an oxide layer of 75% Ta and 25% Al", "family": "dipole layers between amorphous silica and largely crystalline hafnia", "design": {"dopant": "Al", "codopant": "Ta", "share": 75}, "added_cations_1e14_per_cm2": {"Al": 1.81, "Ta": 5.44}, "method": "Learned potentials made this structure. NEP89 quenched the two films, and PET-MAD relaxed them, and then, with every mass set to 25 u, melted the middle of the stack at 5000 K, held it at 3200 K for 4.5 ps, cooled it to 1400 K in 9 ps and then to 100 K, and relaxed it. r²SCAN at 500 eV (PAW, Γ point, dipole correction) then relaxed it for up to 12 steps, towards 0.12 eV/Å. Atoms tagged 0 stayed where the potentials put them, and those tagged 2 moved as one body. The undoped stacks' and crystalline oxides' values were calculated beforehand in the DFT code, with the same PAW files. A threshold shift is the vacuum step of a blank, which is the same stack with a layer of HfO₂, less this stack's.", "check_against_measurements": "This method missed its check: for six elements, differences between mean shifts were 0.32 V off, where 0.25 was allowed and predicting no change gives 0.44. That supports a large change's direction, and not its size. The other quantities are unchecked. Measured with Al alone, in other stacks: +40 mV for each 10¹⁴/cm² (Suarez-Segovia et al., IEEE Electron Device Letters), and +0.12 V for 0.56 nm of its oxide (Zheng et al., IEEE Transactions on Electron Devices, 2022).", "limits": "There is no silicon channel, gate metal or fixed charge, and the layer was put at the interface by hand. The potentials have no explicit long-range electrostatics. PET-MAD's energies favour large dipoles more than r²SCAN's do, so it probably exaggerates differences between layers. The slab's free faces can set its gap. The melt's height is fixed by an assumed volume for each oxide, which the added thickness mostly repeats.", "note": "This is one small glass. Its step scatters from glass to glass by 0.6 to 1.2 V, depending on the layer, so only the mean of many is a prediction. A state's shares are as the DFT code divides it among the atoms, and another division would give other shares.", "zero_of_the_shifts": "The blank only adds HfO₂ to HfO₂, which should shift nothing, yet its vacuum step lies 0.26 ± 0.05 V from that of the stack with no layer, for an unknown cause. So the zero of these shifts is unsure by about that much, and those from the blank were mostly more negative than the measured ones.", "threshold_shift_of_all_cells_V": {"mean": 0.017, "standard_error": 0.079, "cells": 126, "mean_from_the_stack_with_no_layer": 0.278}, "r2SCAN": {"vacuum_step_hafnia_less_silica_eV": -2.554, "slab_gap_eV": 3.045, "highest_filled_state_shares": {"Si": 0.04, "O": 0.95, "Hf": 0.0, "Ta": 0.0, "Al": 0.01}, "lowest_empty_state_shares": {"Si": 0.0, "O": 0.35, "Hf": 0.1, "Ta": 0.55, "Al": 0.0}, "threshold_shift_V": 0.949, "largest_force_left_eV_per_angstrom": 0.11, "dopants": {"Al": {"effective_coordination_number": 3.87, "oxygen_bond_angstrom": 1.739, "share_of_its_oxygens_on_Si": 0.75, "share_of_its_oxygens_on_Hf": 0.25}, "Ta": {"effective_coordination_number": 4.9, "oxygen_bond_angstrom": 1.933, "share_of_its_oxygens_on_Si": 0.08, "share_of_its_oxygens_on_Hf": 0.76}}, "Si_O_Si_bridges": 43, "oxygens_on_one_Si": 10, "O_O_bonds": 0}, "structure_from_the_learned_potentials": {"cell_angstrom": [10.5, 10.5, 30.0], "elements": "Si Si O O Si O O Si O Si Si Si O O O O Si Si O O O O Si O O O O O Si O Si O O O O O Si O Si O Si O O O O O O O O O Si O Si Si Si Si O Si O O O O O Si Si O O O O O O Si O Hf O Hf O O O O O O O O O Hf O Hf Hf O O O O O O Hf Hf O Hf Hf O O O O O O Hf Hf O Hf Hf Hf O O Hf O Hf O O Hf O Hf O O Hf Hf O Hf O O O O O O Hf O O O O Hf O Hf O O O O Ta O Ta O O O O O O Al O Al O O Ta O O O O Ta O Ta O Ta", "tags": "01100001000110100010110101011010010101101011100000010111000111101101010122212111112121121221121211112112222111212221222222221211222111221122111111111111111111111111111111", "positions_angstrom": [[4.136, 7.156, 6.583], [7.674, 0.154, 11.998], [7.737, 1.52, 11.092], [8.192, 3.64, 8.902], [0.783, 10.255, 6.235], [3.46, 0.611, 9.267], [5.888, 6.121, 8.802], [3.335, 7.985, 11.649], [10.328, 5.417, 8.18], [1.398, 2.364, 6.729], [1.23, 7.497, 6.154], [5.294, 9.461, 13.675], [8.216, 9.348, 11.218], [1.045, 3.868, 6.305], [10.237, 2.654, 10.628], [9.166, 0.664, 9.1], [3.33, 0.616, 7.66], [4.938, 7.411, 9.199], [4.096, 8.494, 13.019], [4.761, 0.127, 7.121], [1.076, 5.932, 14.608], [9.469, 2.949, 13.151], [5.347, 4.935, 7.78], [9.242, 2.084, 15.503], [4.253, 4.158, 8.689], [7.426, 6.829, 11.148], [7.31, 9.97, 7.336], [1.279, 6.535, 10.132], [8.742, 7.801, 11.011], [4.71, 5.647, 6.464], [7.512, 2.987, 10.334], [0.608, 2.029, 8.11], [0.932, 1.259, 5.6], [1.038, 0.514, 10.258], [3.703, 7.352, 8.142], [3.486, 3.25, 11.141], [5.804, 9.42, 7.405], [5.927, 2.784, 10.001], [6.782, 5.468, 11.786], [8.168, 1.87, 6.955], [0.002, 1.498, 9.522], [9.794, 10.191, 6.832], [9.142, 10.369, 17.404], [3.978, 2.534, 13.793], [2.307, 6.981, 12.461], [0.265, 6.257, 5.711], [1.03, 7.616, 7.784], [5.348, 8.243, 6.336], [2.071, 10.156, 7.254], [5.714, 8.797, 8.908], [7.937, 3.423, 7.328], [7.733, 4.187, 11.407], [8.584, 0.428, 7.579], [2.577, 0.174, 10.548], [4.709, 3.823, 10.252], [0.166, 3.24, 12.114], [6.418, 3.913, 7.151], [10.377, 4.962, 6.618], [2.784, 7.264, 5.726], [4.444, 7.344, 10.716], [9.876, 7.444, 12.096], [5.333, 5.017, 11.158], [8.583, 0.485, 13.329], [0.256, 6.779, 8.949], [3.097, 2.34, 12.442], [6.123, 8.396, 14.519], [2.973, 2.084, 7.03], [9.416, 7.567, 9.521], [0.846, 8.879, 5.384], [0.414, 4.778, 12.065], [8.918, 4.305, 6.373], [8.55, 1.974, 14.008], [3.553, 0.326, 24.552], [10.173, 7.324, 23.088], [6.039, 2.074, 22.788], [0.554, 5.546, 20.31], [6.037, 5.574, 22.795], [7.719, 3.661, 20.38], [5.753, 9.423, 18.458], [1.095, 0.911, 16.274], [1.509, 2.519, 12.713], [0.932, 5.995, 18.338], [0.788, 9.072, 22.796], [2.184, 4.114, 20.318], [0.786, 5.575, 22.802], [1.772, 9.524, 20.819], [3.913, 1.226, 16.869], [2.26, 2.075, 24.18], [4.092, 0.233, 18.807], [8.802, 3.823, 24.557], [8.762, 2.08, 22.593], [10.288, 7.368, 21.054], [2.54, 0.843, 19.977], [3.515, 2.081, 22.596], [1.985, 7.12, 16.491], [10.173, 3.824, 23.085], [1.077, 2.285, 20.438], [9.086, 5.946, 19.473], [4.188, 4.867, 16.91], [6.312, 3.295, 19.078], [6.038, 9.073, 22.793], [4.434, 0.015, 14.637], [10.31, 3.797, 21.01], [3.514, 9.072, 22.599], [3.551, 3.824, 24.555], [8.76, 5.573, 22.6], [2.259, 5.573, 24.185], [2.655, 7.243, 14.501], [9.553, 5.004, 16.678], [6.011, 8.869, 20.402], [2.259, 9.072, 24.183], [5.383, 1.954, 15.172], [8.802, 0.327, 24.547], [8.8, 7.324, 24.558], [7.508, 9.072, 24.181], [5.817, 1.386, 18.846], [10.176, 0.324, 23.08], [6.36, 3.823, 24.606], [3.51, 5.573, 22.598], [7.51, 2.075, 24.177], [3.55, 7.323, 24.553], [4.926, 0.325, 23.082], [6.363, 0.326, 24.606], [1.11, 3.822, 24.612], [2.334, 7.66, 18.454], [7.508, 5.573, 24.183], [6.578, 0.53, 16.252], [3.803, 5.374, 20.205], [1.113, 0.325, 24.606], [1.11, 7.326, 24.616], [6.36, 7.324, 24.609], [0.298, 0.403, 21.018], [5.09, 0.031, 20.906], [5.387, 4.239, 20.901], [4.922, 3.824, 23.081], [8.762, 9.07, 22.598], [2.233, 6.792, 20.396], [5.127, 7.07, 20.917], [0.788, 2.076, 22.793], [4.923, 7.322, 23.082], [8.071, 2.085, 18.036], [7.263, 5.462, 20.898], [0.328, 2.323, 18.603], [4.361, 3.949, 18.702], [5.534, 3.543, 16.394], [4.33, 6.274, 15.223], [7.237, 0.3, 17.921], [0.628, 8.812, 19.245], [2.716, 0.035, 15.882], [6.152, 10.301, 12.583], [6.562, 5.72, 13.353], [6.997, 6.245, 16.132], [8.697, 7.772, 17.792], [3.899, 6.373, 18.337], [7.621, 7.516, 20.66], [6.062, 6.664, 14.681], [2.566, 9.089, 10.815], [0.716, 6.398, 11.756], [2.311, 4.233, 16.524], [3.226, 0.801, 11.891], [9.166, 8.164, 19.632], [6.996, 2.378, 14.152], [6.744, 5.333, 18.659], [2.143, 9.127, 14.757], [7.993, 9.696, 19.654], [8.153, 5.987, 17.527], [2.924, 9.457, 17.381], [0.928, 5.464, 16.408], [3.389, 8.958, 19.702], [9.92, 1.508, 17.139]]}, "structure_after_r2SCAN": {"cell_angstrom": [10.5, 10.5, 30.0], "elements": "Si Si O O Si O O Si O Si Si Si O O O O Si Si O O O O Si O O O O O Si O Si O O O O O Si O Si O Si O O O O O O O O O Si O Si Si Si Si O Si O O O O O Si Si O O O O O O Si O Hf O Hf O O O O O O O O O Hf O Hf Hf O O O O O O Hf Hf O Hf Hf O O O O O O Hf Hf O Hf Hf Hf O O Hf O Hf O O Hf O Hf O O Hf Hf O Hf O O O O O O Hf O O O O Hf O Hf O O O O Ta O Ta O O O O O O Al O Al O O Ta O O O O Ta O Ta O Ta", "tags": "01100001000110100010110101011010010101101011100000010111000111101101010122212111112121121221121211112112222111212221222222221211222111221122111111111111111111111111111111", "positions_angstrom": [[4.136, 7.156, 6.583], [7.71, 0.151, 11.94], [7.766, 1.526, 11.06], [8.192, 3.64, 8.902], [0.783, 10.255, 6.235], [3.46, 0.611, 9.267], [5.888, 6.121, 8.802], [3.35, 7.989, 11.618], [10.328, 5.417, 8.18], [1.398, 2.364, 6.729], [1.23, 7.497, 6.154], [5.357, 9.465, 13.598], [8.252, 9.338, 11.188], [1.045, 3.868, 6.305], [10.291, 2.672, 10.594], [9.166, 0.664, 9.1], [3.33, 0.616, 7.66], [4.938, 7.411, 9.199], [4.142, 8.484, 12.987], [4.761, 0.127, 7.121], [1.202, 5.93, 14.523], [9.487, 2.953, 13.074], [5.347, 4.935, 7.78], [9.279, 2.098, 15.417], [4.253, 4.158, 8.689], [7.42, 6.83, 11.123], [7.31, 9.97, 7.336], [1.277, 6.534, 10.131], [8.748, 7.784, 10.992], [4.71, 5.647, 6.464], [7.514, 2.986, 10.31], [0.608, 2.029, 8.11], [0.932, 1.259, 5.6], [1.035, 0.498, 10.26], [3.703, 7.352, 8.142], [3.5, 3.238, 11.142], [5.804, 9.42, 7.405], [5.93, 2.77, 9.996], [6.796, 5.457, 11.751], [8.168, 1.87, 6.955], [0.011, 1.488, 9.511], [9.794, 10.191, 6.832], [9.247, 10.401, 17.313], [3.988, 2.516, 13.791], [2.318, 7.014, 12.436], [0.265, 6.257, 5.711], [1.03, 7.616, 7.784], [5.348, 8.243, 6.336], [2.071, 10.156, 7.254], [5.714, 8.797, 8.908], [7.937, 3.423, 7.328], [7.748, 4.184, 11.379], [8.584, 0.428, 7.579], [2.577, 0.173, 10.538], [4.714, 3.81, 10.241], [0.214, 3.239, 12.078], [6.418, 3.913, 7.151], [10.377, 4.962, 6.618], [2.784, 7.264, 5.726], [4.458, 7.32, 10.716], [9.868, 7.413, 12.088], [5.34, 5.002, 11.148], [8.608, 0.478, 13.28], [0.256, 6.779, 8.949], [3.11, 2.323, 12.432], [6.234, 8.422, 14.417], [2.973, 2.084, 7.03], [9.416, 7.56, 9.508], [0.846, 8.879, 5.384], [0.495, 4.771, 12.068], [8.918, 4.305, 6.373], [8.58, 1.976, 13.93], [3.689, 0.325, 24.433], [10.309, 7.323, 22.969], [6.175, 2.074, 22.669], [0.682, 5.549, 20.197], [6.172, 5.573, 22.676], [7.847, 3.689, 20.259], [5.862, 9.435, 18.341], [1.171, 0.958, 16.17], [1.527, 2.498, 12.717], [1.086, 5.98, 18.242], [0.924, 9.072, 22.677], [2.309, 4.117, 20.21], [0.921, 5.574, 22.682], [1.895, 9.514, 20.696], [4.01, 1.247, 16.784], [2.396, 2.074, 24.061], [4.197, 0.244, 18.689], [8.937, 3.822, 24.438], [8.898, 2.079, 22.474], [10.419, 7.376, 20.941], [2.658, 0.84, 19.871], [3.651, 2.08, 22.477], [2.075, 7.129, 16.395], [10.308, 3.823, 22.966], [1.198, 2.285, 20.315], [9.224, 5.974, 19.354], [4.323, 4.878, 16.816], [6.45, 3.296, 18.943], [6.174, 9.072, 22.674], [4.522, 0.004, 14.582], [10.441, 3.802, 20.896], [3.649, 9.071, 22.48], [3.687, 3.823, 24.436], [8.895, 5.572, 22.481], [2.395, 5.572, 24.066], [2.761, 7.272, 14.44], [9.69, 4.982, 16.6], [6.133, 8.873, 20.279], [2.394, 9.072, 24.064], [5.446, 1.956, 15.111], [8.937, 0.326, 24.428], [8.936, 7.323, 24.439], [7.644, 9.072, 24.062], [5.92, 1.39, 18.75], [10.312, 0.324, 22.961], [6.496, 3.822, 24.487], [3.646, 5.572, 22.479], [7.646, 2.074, 24.058], [3.686, 7.322, 24.434], [5.062, 0.324, 22.963], [6.498, 0.325, 24.487], [1.246, 3.822, 24.493], [2.461, 7.662, 18.337], [7.644, 5.572, 24.064], [6.68, 0.532, 16.157], [3.928, 5.374, 20.098], [1.249, 0.324, 24.487], [1.246, 7.325, 24.497], [6.496, 7.324, 24.49], [0.418, 0.393, 20.903], [5.22, 0.025, 20.797], [5.509, 4.237, 20.796], [5.058, 3.823, 22.962], [8.898, 9.069, 22.479], [2.36, 6.805, 20.293], [5.27, 7.054, 20.802], [0.924, 2.075, 22.674], [5.058, 7.321, 22.963], [8.157, 2.114, 17.941], [7.366, 5.478, 20.776], [0.438, 2.344, 18.5], [4.492, 3.968, 18.606], [5.676, 3.542, 16.343], [4.446, 6.319, 15.173], [7.34, 0.31, 17.82], [0.752, 8.804, 19.123], [2.786, 0.069, 15.783], [6.175, 10.311, 12.493], [6.597, 5.692, 13.32], [7.149, 6.286, 16.022], [8.829, 7.78, 17.683], [4.027, 6.388, 18.232], [7.746, 7.524, 20.547], [6.16, 6.7, 14.613], [2.583, 9.088, 10.793], [0.731, 6.397, 11.754], [2.465, 4.227, 16.427], [3.234, 0.787, 11.887], [9.292, 8.173, 19.516], [7.028, 2.385, 14.068], [6.873, 5.35, 18.544], [2.205, 9.145, 14.702], [8.099, 9.7, 19.547], [8.291, 5.987, 17.415], [3.005, 9.484, 17.278], [1.066, 5.438, 16.309], [3.516, 8.963, 19.589], [10.004, 1.545, 17.033]]}, "run_times": ["melt and quench of 2 cells with the learned potential PET-MAD, 64 runs (170 atoms): 2,696 to 5,265 s each on 4 vCPUs (AMD EPYC, Intel Xeon).", "r²SCAN relaxation, 128 runs (170 atoms): 122 to 1,030 s each on 16 vCPUs (AMD EPYC, Intel Xeon).", "HSE06 single point, 4 runs (170 atoms): 577 to 1,175 s each on 16 vCPUs (Intel Xeon)."]}